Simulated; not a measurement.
{"formula": "MgI2", "space_group": "P-3m1", "property": "spin–orbit splittings at the band edges", "method": {"name": "r²SCAN with spin–orbit coupling", "program": "dft", "known_error": "In our tests on 11 semiconductors with no atom heavier than tellurium, r²SCAN's split-off energies were typically 5% under the measured ones (in Carrier and Wei, arXiv:cond-mat/0403409), while its gaps are usually too narrow, and its spin splittings have had only one test against measurement (Sakano et al., arXiv:1205.3005)."}, "notes": ["The bands, and so the gap, were made self-consistent with spin–orbit coupling, with no atom moved.", "The crystal has an inversion, which with time reversal keeps every level twofold, so no band's spins are split.", "Coordinates of k are in the reciprocal axes of the conventional cell.", "The remaining notes are on the crystal's structure and ground state.", "The gap of a halide in r²SCAN+rVV10 is typically 25 to 35% too narrow, by our tests.", "With spin–orbit coupling a gap in r²SCAN+rVV10 is usually too narrow, so it needn't be nearer the real one than the gap without."], "values": {"r²SCAN_gap_without_the_coupling_eV": 4.12, "r²SCAN_gap_with_the_coupling_eV": 3.79, "valence_top_at": "Γ", "conduction_bottom_at": "near k = (0, 0.47, 0.31)", "valence_spin_splitting_meV": 0, "valence_spin_splitting_coefficient_α_eV_Å": 0, "conduction_spin_splitting_meV": 0, "conduction_spin_splitting_coefficient_α_eV_Å": 0}, "structure": {"cell": {"a": 4.154, "c": 6.881}, "sites": [["Mg", "1a", 0, 0, 0], ["I", "2d", "1/3", "2/3", 0.2425]], "relaxed_in": "r²SCAN+rVV10", "starting_structure": "a measured one from the Crystallography Open Database"}, "ground_state": {"method": "r²SCAN+rVV10", "program": "dft", "energy_above_hull_meV_per_atom": 0, "magnetic_order": "none"}, "notes_on_the_results": {"notes": ["Without the coupling, the valence edge at Γ has three levels within 75 meV. With it, the second pair of levels there lies 56 meV lower than the first, and the third 472 meV lower. The closest fit to one threefold level has a split-off energy of 440 meV. That doesn't count as a value, since without the coupling another level lies 424 meV lower, and the coupling here may be strong enough to mingle the two.", "Without the coupling, the conduction edge isn't a threefold level that lies clear of the other bands, so it gets no split-off energy."]}, "run_times": {"this_property": ["r²SCAN single point, 2 runs (3 atoms): 6 s (144 k-points) and 7 s (450 k-points) on 4 vCPUs (AMD EPYC).", "r²SCAN single point with band energies, 2 runs (3 atoms, 144 k-points): 6 s (bands at 54 k-points) and 8 s (bands at 83 k-points) on 4 vCPUs (AMD EPYC).", "r²SCAN+SOC single point with band energies (3 atoms, 144 k-points, with a search for the band edges over many further k-points): 10 s on 4 vCPUs (AMD EPYC).", "Together these used 2.5 vCPU-minutes."]}}